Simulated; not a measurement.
{"formula": "RbPdPSe4", "space_group": "I4/mcm", "property": "electric field gradients and quadrupole couplings", "method": {"name": "r²SCAN+rVV10", "program": "dft", "known_error": "In our tests on 74 crystals, 83 quadrupole couplings of various elements lay typically 10% from the measured ones, and within 25% four times in five, though small ones can be far off."}, "notes": ["The gradients are for atoms at rest. Vzz is the tensor's principal value of largest size. A coupling is the size of eQVzz/h, for the isotope's tabulated quadrupole moment Q (Stone, IAEA, INDC(NDS)-0833, 2021).", "The remaining notes are on the crystal's structure and ground state.", "The gap in r²SCAN+rVV10 is typically 20 to 30% too narrow, by our tests."], "caution": "Some of these results are doubtful; see the notes after them.", "structure": {"cell": {"a": 8.287, "c": 13.021}, "sites": [["Rb", "4a", 0, 0, 0.25], ["Pd", "4d", 0, 0.5, 0], ["P", "4b", 0, 0.5, 0.25], ["Se", "16l", 0.1421, 0.6421, 0.1377]], "relaxed_in": "r²SCAN+rVV10", "starting_structure": "a calculated one, made by putting other elements into a structure from the Materials Project or the Crystallography Open Database and relaxing it with the learned potential PET-OMat"}, "values": {"sites": {"Rb": {"Vzz_1e21_V_per_m2": 2.42, "asymmetry": 0.0, "Vzz_axis": "along c", "isotope": "87Rb", "quadrupole_coupling_size_MHz": 7.83, "highest_NQR_line_MHz": 3.91}, "Pd": {"Vzz_1e21_V_per_m2": null}, "P": {"Vzz_1e21_V_per_m2": -1.13, "asymmetry": 0.0}, "Se": {"Vzz_1e21_V_per_m2": 39.4, "asymmetry": 0.82}}}, "ground_state": {"method": "r²SCAN+rVV10", "program": "dft", "energy_above_hull_meV_per_atom": 15, "magnetic_order": "none"}, "notes_on_the_results": {"notes": ["In 10²¹ V/m², Vzz comes out as −12.9 (asymmetry 0.12) at Pd. That isn't given as a value, since it's what is left of large parts that cancel, on which our codes have disagreed.", "Where the asymmetry is near 1, Vzz's sign and axis say little."]}, "run_times": {"this_property": ["r²SCAN+rVV10 single point with electric field gradients (14 atoms, 5×5×5 k-mesh): 33 s on 4 vCPUs (Intel Xeon)."]}}